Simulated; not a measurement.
{"formula": "C8H6N3NaO2", "space_group": "C2/c", "property": "electric field gradients and quadrupole couplings", "method": {"name": "r²SCAN+rVV10", "program": "dft", "known_error": "In our tests on 74 crystals, 83 quadrupole couplings of various elements lay typically 10% from the measured ones, and within 25% four times in five, though small ones can be far off."}, "notes": ["The gradients are for atoms at rest. Vzz is the tensor's principal value of largest size. A coupling is the size of eQVzz/h, for the isotope's tabulated quadrupole moment Q (Stone, IAEA, INDC(NDS)-0833, 2021). A site's number counts its element's sites in the structure's order.", "Our tests had no ²H, and no ¹⁴N in a molecule. Where water or a CH₃, NH₃ or NH₄ group turns, a measured coupling is an average, and can be far smaller.", "The remaining notes are on the crystal's structure and ground state.", "The gap in r²SCAN+rVV10 is typically 20 to 30% too narrow, by our tests."], "structure": {"cell": {"a": 11.94, "b": 4.624, "c": 28.603, "beta": 94.21}, "sites": [["Na", "8f", 0.1111, 0.2347, 0.0197], ["C", "8f", 0.0481, 0.0196, 0.185], ["C", "8f", 0.0941, 0.1491, 0.6506], ["C", "8f", 0.1198, 0.2062, 0.2103], ["C", "8f", 0.1552, 0.3036, 0.4559], ["C", "8f", 0.174, 0.1152, 0.4132], ["C", "8f", 0.2089, 0.127, 0.6433], ["C", "8f", 0.2178, 0.4412, 0.8311], ["C", "8f", 0.235, 0.2253, 0.2023], ["O", "8f", 0.0762, 0.2235, 0.4794], ["O", "8f", 0.2161, 0.4792, 0.964], ["N", "8f", 0.0472, 0.3512, 0.6199], ["N", "8f", 0.1262, 0.4508, 0.5953], ["N", "8f", 0.2243, 0.3204, 0.6089], ["H", "8f", 0.0401, -0.0065, 0.8085], ["H", "8f", 0.0881, 0.3444, 0.2369], ["H", "8f", 0.1028, 0.1517, 0.3877], ["H", "8f", 0.1298, 0.4271, 0.8381], ["H", "8f", 0.175, 0.1124, 0.9231], ["H", "8f", 0.2131, 0.1253, 0.7764]], "relaxed_in": "r²SCAN+rVV10", "starting_structure": "a measured one from the Crystallography Open Database"}, "values": {"sites": {"Na": {"Vzz_1e21_V_per_m2": -1.24, "asymmetry": 0.46, "Vzz_axis": "towards a neighbouring O", "isotope": "23Na", "quadrupole_coupling_size_MHz": 3.11, "highest_NQR_line_MHz": 1.61}, "C1": {"Vzz_1e21_V_per_m2": 2.53, "asymmetry": 0.28}, "C2": {"Vzz_1e21_V_per_m2": -1.89, "asymmetry": 0.6}, "C3": {"Vzz_1e21_V_per_m2": 2.5, "asymmetry": 0.13}, "C4": {"Vzz_1e21_V_per_m2": 3.81, "asymmetry": 0.09}, "C5": {"Vzz_1e21_V_per_m2": 3.78, "asymmetry": 0.24}, "C6": {"Vzz_1e21_V_per_m2": -2.57, "asymmetry": 0.19}, "C7": {"Vzz_1e21_V_per_m2": 2.35, "asymmetry": 0.4}, "C8": {"Vzz_1e21_V_per_m2": 2.86, "asymmetry": 0.09}, "O1": {"Vzz_1e21_V_per_m2": -12.4, "asymmetry": 0.6, "isotope": "17O", "quadrupole_coupling_size_MHz": 7.66, "highest_NQR_line_MHz": 2.17}, "O2": {"Vzz_1e21_V_per_m2": -12.8, "asymmetry": 0.49, "isotope": "17O", "quadrupole_coupling_size_MHz": 7.92, "highest_NQR_line_MHz": 2.28}, "N1": {"Vzz_1e21_V_per_m2": -8.82, "asymmetry": 0.35, "isotope": "14N", "quadrupole_coupling_size_MHz": 4.36, "highest_NQR_line_MHz": 3.65}, "N2": {"Vzz_1e21_V_per_m2": -9.03, "asymmetry": 0.64, "isotope": "14N", "quadrupole_coupling_size_MHz": 4.47, "highest_NQR_line_MHz": 4.06}, "N3": {"Vzz_1e21_V_per_m2": -6.44, "asymmetry": 0.53, "isotope": "14N", "quadrupole_coupling_size_MHz": 3.18, "highest_NQR_line_MHz": 2.81}, "H1": {"Vzz_1e21_V_per_m2": 2.91, "asymmetry": 0.06, "isotope": "2H", "quadrupole_coupling_size_MHz": 0.201, "highest_NQR_line_MHz": 0.154}, "H2": {"Vzz_1e21_V_per_m2": 2.9, "asymmetry": 0.07, "isotope": "2H", "quadrupole_coupling_size_MHz": 0.201, "highest_NQR_line_MHz": 0.154}, "H3": {"Vzz_1e21_V_per_m2": 2.71, "asymmetry": 0.1, "isotope": "2H", "quadrupole_coupling_size_MHz": 0.187, "highest_NQR_line_MHz": 0.145}, "H4": {"Vzz_1e21_V_per_m2": 2.78, "asymmetry": 0.08, "isotope": "2H", "quadrupole_coupling_size_MHz": 0.192, "highest_NQR_line_MHz": 0.148}, "H5": {"Vzz_1e21_V_per_m2": 2.56, "asymmetry": 0.09, "isotope": "2H", "quadrupole_coupling_size_MHz": 0.177, "highest_NQR_line_MHz": 0.137}, "H6": {"Vzz_1e21_V_per_m2": 2.85, "asymmetry": 0.07, "isotope": "2H", "quadrupole_coupling_size_MHz": 0.197, "highest_NQR_line_MHz": 0.151}}}, "ground_state": {"method": "r²SCAN+rVV10", "program": "dft", "energy_above_hull_meV_per_atom": 226, "magnetic_order": "none"}, "notes_on_the_results": {"notes": ["The remaining notes are on the crystal's structure and ground state.", "Its volume ends 6% smaller than in the measured structure from which it began. The calculation leaves out thermal and zero-point expansion."]}, "run_times": {"this_property": ["r²SCAN+rVV10 single point with electric field gradients (80 atoms, 60 k-points): 30 s on 16 vCPUs (AMD EPYC)."]}}